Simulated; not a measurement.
{"formula": "Ba3Ti3O6(BO3)2", "space_group": "P-62m", "property": "band gap", "method": {"name": "HSE06, without phonons or spin–orbit coupling, but for the values that name the coupling", "program": "dft", "known_error": "In our tests on 25 oxides of early transition metals to which it gave 2 to 4 eV, HSE06 missed the measured gap, mostly an edge of absorption, by 0.4 eV on average, and was usually too wide."}, "structure": {"cell": {"a": 8.8, "c": 3.814}, "sites": [["Ba", "3f", 0.4041, 0, 0], ["Ti", "3g", 0.7657, 0, 0.5], ["B", "2d", "1/3", "2/3", 0.5], ["O", "3f", 0.7363, 0, 0], ["O", "3g", 0.1854, 0, 0.5], ["O", "6k", 0.1859, 0.6813, 0.5]], "relaxed_in": "r²SCAN", "starting_structure": "a measured one from the Crystallography Open Database"}, "values": {"band_gap_eV": 3.73, "gap_type": "indirect", "valence_top_at": "A", "conduction_bottom_at": "Γ", "least_direct_gap_eV": 4.15, "least_direct_gap_at": "Γ", "band_gap_with_spin_orbit_eV": 3.72}, "ground_state": {"method": "r²SCAN", "program": "dft", "energy_above_hull_meV_per_atom": 14, "band_gap_eV": 2.64, "magnetic_order": "none"}, "notes_on_the_results": {"notes": ["The gap with spin–orbit coupling is HSE06's, less the 0.01 eV that the coupling takes from the gap in r²SCAN on this structure."]}, "run_times": {"this_property": ["HSE06 single point with band energies (20 atoms, 54 k-points, bands at 1 k-point): 72 s on 16 vCPUs (Intel Xeon).", "r²SCAN+SOC single point with band energies (20 atoms, 54 k-points, with a search for the band edges): 4.3 min on 16 vCPUs (Intel Xeon).", "Together these used 88 vCPU-minutes.", "Of these, the runs added for a study of the band edges with spin–orbit coupling used 69 vCPU-minutes."]}}